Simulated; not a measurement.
{"formula": "ThRu2Si2", "space_group": "I4/mmm", "property": "dilute substitutional solute", "of": {"solute": "Sr"}, "method": {"name": "r²SCAN supercell, relaxed in a fixed cell and corrected for its strain", "program": "dft", "known_error": "In pure non-magnetic metals, plain r²SCAN missed 22 measured heats of solution by 0.13 eV on average and up to 0.5, 32 changes of volume by 0.6 Å³ and up to 3.8, with transition metals' the worst, and 18 bindings with a vacancy by 0.07 eV and up to 0.2, and all three heats at saturation were 0.3 to 0.7 eV too high; no compound was checked."}, "notes": ["One atom of Sr took the place of one of Th or Si or Ru in a supercell of 50 atoms that repeats every 9.4 Å, and the atoms were relaxed in the fixed cell. Each of three unlike sites was calculated.", "The values leave out spin–orbit coupling."], "structure": {"cell": {"a": 4.209, "c": 9.744}, "sites": [["Th", "2a", 0, 0, 0], ["Ru", "4d", 0, 0.5, 0.25], ["Si", "4e", 0, 0, 0.3664]], "relaxed_in": "r²SCAN", "starting_structure": "a calculated one from the Materials Project"}, "values": {"replaces": "Th", "heat_of_solution_from_its_element_eV": -0.86, "chemical_potential_of_the_replaced_atom_for_that_heat_from_its_element_eV": -2.32, "heat_of_solution_at_saturation_eV": 0.3, "change_of_volume_Å3_per_solute_atom": 2.0}, "ground_state": {"method": "r²SCAN", "program": "dft", "energy_above_hull_meV_per_atom": 0, "magnetic_order": "none"}, "notes_on_the_results": {"notes": ["Its heat of solution on Th is −0.86 eV, counted from fcc Sr (space group Fm-3m, ferromagnetic in r²SCAN, unlike the real metal; the moments lower that metal by about 8 meV per Sr atom), so dissolving it gives off heat. That is for the growth of the host that favours the solute most, with a chemical potential, counted from the element at 0 K, of −2.32 eV for Th, in equilibrium with solid RuSi from the Materials Project. The heat would be 4.01 eV on Si and 4.38 eV on Ru, in the growth that favours each. So those differences needn't be site preferences. The Sr prefers the site of Th to that of Si by 5.49 eV where the host is grown poorest in Th, the site of Th to that of Si by 3.63 eV where it is poorest in Si, and the site of Th to that of Ru by 4.47 eV where it is poorest in Ru. At saturation the heat on Th is 0.30 eV, with chemical potentials, counted from the elements at 0 K, of −0.10 eV for Sr and −1.26 eV for Th, in equilibrium with solid SrRu₂Si₂ from Alexandria. That heat depends on how stable solid SrRu₂Si₂ really is, for which only a predicted structure was used. The higher the heat at saturation, the less dissolves.", "With the Sr on Th, relaxing moves the nearest atoms: 8 Ru by 0.03 Å outwards; 10 Si by under 0.01 Å. The Sr stays on the site, and as nearest neighbours has 8 Ru at 3.24 Å and 10 Si at 3.25 to 3.57 Å. By the cell's stress and the host's bulk modulus, each atom of Sr would swell the crystal by 2.0 Å³, or 12% of a mean atom's volume. This state has no moments, and no run started with one on the solute.", "On Si the Sr would change the volume by +15.1 Å³, and has 4 Ru at 2.74 Å and 1 Si at 2.73 Å. On Ru it would change the volume by +16.2 Å³, and has 4 Si at 2.68 to 2.75 Å and 4 Ru at 3.00 Å.", "No site between the atoms was calculated. Each cell was relaxed again after the Sr had been pushed 0.3 Å off its place, so that no symmetry could hold it. That gained no more than 0.02 eV. A lower form may still have been missed. Zero-point motion and the entropy of vibrations are left out."]}, "run_times": {"this_property": ["Choice of a supercell: 2 s on 16 vCPUs (Intel Xeon).", "r²SCAN single point, 3 runs (5 atoms, 1,800 k-points): 80 to 92 s each on 4 vCPUs (Intel Xeon), summing to 4.3 min.", "r²SCAN single point, 6 runs (50 atoms): from 46 s (18 k-points, spin-polarised) to 4.5 min (180 k-points) on 16 vCPUs, summing to 12 min.", "r²SCAN relaxation in a fixed cell, 9 runs (50 atoms, 18 k-points): from 20 s to 88 s (both of those: 4 steps) on 16 vCPUs, summing to 6.2 min.", "Together these used 5.1 vCPU-hours.", "Its runs, timed or not, include those on the perfect crystal, but not any shared ones behind its elements' energies and its competing phases."]}}